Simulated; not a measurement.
{"formula": "TiPd5Pt6", "space_group": "Immm", "property": "electric field gradients and quadrupole couplings", "method": {"name": "r²SCAN", "program": "our DFT code", "known_error": "These runs use's own PAW data, which differ from the ground state's."}, "notes": ["The gradients are for atoms at rest. Vzz is the tensor's principal value of largest size. A coupling is the size of eQVzz/h, for the isotope's tabulated quadrupole moment Q (Stone, IAEA, INDC(NDS)-0833, 2021). A site's number counts its element's sites in the structure's order.", "Spin–orbit coupling is left out, which can move the gradients at and beside Pt. In our tests it moved some heavy elements' by next to nothing, and Bi's in Bi₂Se₃ by over half."], "caution": "Some of these results are doubtful; see the notes after them.", "values": {"sites": {"Ti": {"Vzz_1e21_V_per_m2": -1.04, "asymmetry": 0.68, "isotope": "49Ti", "quadrupole_coupling_size_MHz": 6.2, "highest_NQR_line_MHz": 1.26}, "Pd1": {"Vzz_1e21_V_per_m2": 2.47, "asymmetry": 0.6, "isotope": "105Pd", "quadrupole_coupling_size_MHz": 39.3, "highest_NQR_line_MHz": 11.1}, "Pd2": {"Vzz_1e21_V_per_m2": 2.19, "asymmetry": 0.46, "isotope": "105Pd", "quadrupole_coupling_size_MHz": 35.0, "highest_NQR_line_MHz": 10.1}, "Pd3": {"Vzz_1e21_V_per_m2": 2.23, "asymmetry": 0.86, "isotope": "105Pd", "quadrupole_coupling_size_MHz": 35.7, "highest_NQR_line_MHz": 9.65}, "Pt1": {"Vzz_1e21_V_per_m2": -3.89, "asymmetry": 1.0}, "Pt2": {"Vzz_1e21_V_per_m2": 4.19, "asymmetry": 0.01, "Vzz_axis": "along its bonds to Pd and Ti"}}}, "structure": {"cell": {"a": 3.889, "b": 7.902, "c": 11.737}, "sites": [["Ti", "2a", 0, 0, 0], ["Pd", "2d", 0.5, 0, 0.5], ["Pd", "4i", 0, 0, 0.3359], ["Pd", "4j", 0.5, 0, 0.1651], ["Pt", "4h", 0, 0.2591, 0.5], ["Pt", "8l", 0, 0.2457, 0.165]], "relaxed_in": "r²SCAN", "starting_structure": "a calculated one from the Alexandria database"}, "ground_state": {"method": "r²SCAN", "program": "our DFT code", "energy_above_hull_meV_per_atom": 4, "magnetic_order": "none"}, "notes_on_the_results": {"notes": ["By Löwdin's projections in our DFT code, Pt1's d orbitals hold 8.97 electrons, and dxy + dx²−y² − (dxz + dyz)/2 − dz² is +0.04, with z along the axis of Vzz; Pt2's d orbitals hold 8.98 electrons, and dxy + dx²−y² − (dxz + dyz)/2 − dz² is +0.01, with z along the axis of Vzz. These counts move charge from anions to cations, so they compare only between sites with like neighbours, and to about 0.03 electron. A positive imbalance makes Vzz more positive, but uneven p orbitals, which aren't counted, often outweigh it.", "The gradient at Pd1, Pd2, Pd3, Pt1 and Pt2 is what is left of large parts that cancel. In our repeats of gradients over 0.3 × 10²¹ V/m² that passed our other checks, our DFT code's and VASP's sizes differed by over a quarter at 3 of 36 sites of Pd.", "At Ti, Pd1, Pd2 and Pd3, a coarser mesh of k-points may change the gradient by up to a quarter, or by 0.04 × 10²¹ V/m² where it is small.", "We haven't compared a gradient at Pt1 and Pt2 with measurement, so the known error doesn't cover it.", "Where the asymmetry is near 1, Vzz's sign and axis say little."]}, "run_times": {"this_property": ["Our DFT code, r²SCAN single point with electric field gradients (12 atoms, 1,080 k-points): 39 s on 4 vCPUs (AMD EPYC).", "Our DFT code, r²SCAN single point with electric field gradients on a coarser k-mesh as a check (12 atoms, 540 k-points): 67 s on 4 vCPUs (Intel Xeon).", "Our DFT code, r²SCAN single point (12 atoms, 540 k-points): 21 s on 16 vCPUs (AMD EPYC).", "Together these used 13 vCPU-minutes."]}}